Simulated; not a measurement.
{"formula": "LaY7O12", "space_group": "C2/c", "property": "pair of antisites", "of": {"defect": "La and Y on each other's sites", "charge": 0}, "method": {"name": "r²SCAN supercell, relaxed in a fixed cell", "program": "dft", "known_error": "It wasn't checked against measurement; in seven tests a larger cell changed it by up to 0.34 eV, and may change it by more where the two atoms aren't neighbours or leave their sites."}, "notes": ["Two nearby atoms of unlike elements, from among La and Y, were exchanged in a supercell of 80 atoms that repeats every 10.7 Å, and all atoms were relaxed in the fixed cell.", "Only the neutral defect was calculated, though in a crystal with a gap a charged one may cost less.", "An element's sites are numbered in the order in which the structure lists them.", "The remaining notes are on the crystal's structure and ground state.", "The gap in r²SCAN is typically 20 to 30% too narrow, by our tests."], "values": {"energy_to_exchange_two_nearby_atoms_eV": -0.04}, "structure": {"cell": {"a": 15.083, "b": 10.706, "c": 10.697, "beta": 134.75}, "sites": [["La", "4a", 0, 0, 0], ["Y", "4b", 0, 0.5, 0], ["Y", "4e", 0, 0.2235, 0.25], ["Y", "4e", 0, 0.7151, 0.25], ["Y", "8f", 0.2194, 0.2513, 0.721], ["Y", "8f", 0.2463, 0.4982, 0.5269], ["O", "8f", 0.0967, 0.3718, 0.4577], ["O", "8f", 0.1067, 0.1333, 0.7555], ["O", "8f", 0.1278, 0.3584, 0.0296], ["O", "8f", 0.1333, 0.1453, 0.2381], ["O", "8f", 0.1407, 0.404, 0.7699], ["O", "8f", 0.1463, 0.107, 0.5146]], "relaxed_in": "r²SCAN", "starting_structure": "an ordered model of a disordered alloy, made by putting other elements into a structure from the Materials Project or the Crystallography Open Database and relaxing it with the learned potential PET-OMat"}, "ground_state": {"method": "r²SCAN", "program": "dft", "energy_above_hull_meV_per_atom": 13, "magnetic_order": "none"}, "notes_on_the_results": {"notes": ["The cheapest pair is La–Y4 (4.02 Å), whose exchange takes −0.04 eV. Since that is below zero, the crystal is lower with some atoms exchanged than in this order.", "The mean distance to the atoms that were nearest to each site goes from 2.41 to 2.29 Å with Y on La's site (6 O) and from 2.29 to 2.40 Å with La on Y4's site (6 O, which end at 2.33 to 2.49 Å).", "The crystal's gap in r²SCAN is 4.61 eV, and the swap leaves no level deep in it, and no free electrons or holes.", "A learned potential (PET-OMat) gave DFT its first guesses, and found no other low minimum by pushing the atoms around this pair, leaving aside any in which it goes back. Also relaxed: La–Y5 (4.04 Å), at the same energy; La–Y2 (3.59 Å), 0.01 eV higher; La–Y3 (4.06 Å), 0.01 eV higher; La–Y4 (3.57 Å), 0.01 eV higher; La–Y5 (3.60 Å), 0.01 eV higher; La–Y1 (5.35 Å), 0.09 eV higher."]}, "run_times": {"this_property": ["The learned potential PET-OMat, relaxations of a supercell with an antisite pair (80 atoms, 7 defect positions): 39 s on 16 vCPUs (AMD EPYC).", "r²SCAN relaxation in a fixed cell, 8 runs (80 atoms, 4 k-points, 4 steps): 20 to 26 s each on 16 vCPUs (AMD EPYC), summing to 3.1 min.", "r²SCAN single point, 22 runs: from 14 s (40 atoms, 32 k-points) to 62 s (80 atoms, 16 k-points) on 16 vCPUs (AMD EPYC), summing to 13 min.", "r²SCAN single point (40 atoms, 2×2×2 k-mesh): 24 s on 4 vCPUs (AMD EPYC).", "Together these used 4.5 vCPU-hours.", "Its runs, timed or not, include those on the perfect crystal."]}}